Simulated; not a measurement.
{"material": "amorphous SiO₂/largely crystalline HfO₂ with an oxide layer of 75% Ba and 25% Mg", "family": "dipole layers between amorphous silica and largely crystalline hafnia", "design": {"dopant": "Ba", "codopant": "Mg", "share": 25}, "added_cations_1e14_per_cm2": {"Ba": 5.44, "Mg": 1.81}, "method": "Learned potentials made this structure. NEP89 quenched the two films, and PET-MAD relaxed them, and then, with every mass set to 25 u, melted the middle of the stack at 5000 K, held it at 3200 K for 4.5 ps, cooled it to 1400 K in 9 ps and then to 100 K, and relaxed it. r²SCAN at 500 eV (PAW, Γ point, dipole correction) then relaxed it for up to 12 steps, towards 0.12 eV/Å. Atoms tagged 0 stayed where the potentials put them, and those tagged 2 moved as one body. The undoped stacks' and crystalline oxides' values were calculated beforehand in the DFT code, with the same PAW files. A threshold shift is the vacuum step of a blank, which is the same stack with a layer of HfO₂, less this stack's.", "check_against_measurements": "This method missed its check: for six elements, differences between mean shifts were 0.32 V off, where 0.25 was allowed and predicting no change gives 0.44. That supports a large change's direction, and not its size. The other quantities are unchecked. No measured shift was compared for Ba.", "limits": "There is no silicon channel, gate metal or fixed charge, and the layer was put at the interface by hand. The potentials have no explicit long-range electrostatics. PET-MAD's energies favour large dipoles more than r²SCAN's do, so it probably exaggerates differences between layers. The slab's free faces can set its gap. The melt's height is fixed by an assumed volume for each oxide, which the added thickness mostly repeats.", "note": "This is one small glass. Its step scatters from glass to glass by 0.6 to 1.2 V, depending on the layer, so only the mean of many is a prediction. A state's shares are as the DFT code divides it among the atoms, and another division would give other shares.", "zero_of_the_shifts": "The blank only adds HfO₂ to HfO₂, which should shift nothing, yet its vacuum step lies 0.26 ± 0.05 V from that of the stack with no layer, for an unknown cause. So the zero of these shifts is unsure by about that much, and those from the blank were mostly more negative than the measured ones.", "threshold_shift_of_all_cells_V": {"mean": -1.314, "standard_error": 0.082, "cells": 126, "mean_from_the_stack_with_no_layer": -1.048}, "r2SCAN": {"vacuum_step_hafnia_less_silica_eV": 0.339, "slab_gap_eV": 3.719, "highest_filled_state_shares": {"O": 0.94, "Si": 0.0, "Hf": 0.04, "Ba": 0.01, "Mg": 0.01}, "lowest_empty_state_shares": {"O": 0.68, "Si": 0.28, "Hf": 0.0, "Ba": 0.04, "Mg": 0.0}, "threshold_shift_V": -1.756, "largest_force_left_eV_per_angstrom": 0.049, "dopants": {"Ba": {"effective_coordination_number": 5.54, "oxygen_bond_angstrom": 2.696, "share_of_its_oxygens_on_Si": 0.56, "share_of_its_oxygens_on_Hf": 0.52}, "Mg": {"effective_coordination_number": 4.08, "oxygen_bond_angstrom": 1.998, "share_of_its_oxygens_on_Si": 0.5, "share_of_its_oxygens_on_Hf": 0.62}}, "Si_O_Si_bridges": 42, "oxygens_on_one_Si": 12, "O_O_bonds": 0}, "structure_from_the_learned_potentials": {"cell_angstrom": [10.5, 10.5, 30.0], "elements": "O O O O O O Si O O O O O Si Si O O Si O O Si O O Si Si O O O Si O Si Si O O O O O Si O O O Si O O Si Si Si O Si Si Si Si Si O O Si Si O O O O O Si O O Si O O O O O O O Hf O Hf Hf O Hf Hf Hf O Hf O O O O O O O Hf Hf O Hf Hf O O O O Hf O O O Hf O O O O Hf O O O O O Hf O O O Hf Hf Hf O Hf O O O Hf Hf O O O O O O O O O O Hf Hf O O O Hf O Ba Ba Ba Ba O O Ba O O Mg O O Ba O O Mg", "tags": "1101110100001111010000111111010101100110101000101111100111111001100000012111212122221221212121112122112121121112211121111222212211221222212111221111111111111111", "positions_angstrom": [[0.984, 3.992, 11.88], [4.113, 0.06, 10.991], [5.738, 10.232, 6.602], [6.366, 3.293, 11.788], [3.587, 3.611, 12.443], [4.531, 2.548, 10.167], [6.43, 6.566, 7.83], [2.32, 6.124, 11.896], [1.25, 0.537, 7.715], [0.655, 1.933, 5.595], [3.642, 8.702, 7.04], [6.142, 5.999, 9.352], [7.16, 4.902, 16.28], [4.997, 6.659, 10.354], [10.049, 1.362, 9.396], [7.627, 0.949, 12.133], [0.728, 7.141, 8.231], [2.179, 1.698, 9.838], [9.621, 7.134, 5.685], [8.644, 1.46, 8.569], [10.139, 5.967, 7.989], [3.02, 0.403, 5.922], [4.815, 3.648, 11.332], [0.44, 0.704, 14.129], [8.582, 9.174, 13.211], [0.708, 1.608, 12.78], [0.064, 7.604, 12.205], [2.272, 4.654, 12.624], [0.461, 9.756, 5.489], [8.012, 0.214, 13.568], [0.999, 1.764, 8.752], [4.708, 5.244, 11.068], [2.16, 6.698, 7.579], [0.92, 7.212, 9.825], [9.953, 3.702, 14.005], [4.944, 6.432, 7.116], [1.363, 0.512, 6.099], [7.668, 2.231, 9.673], [0.693, 9.628, 13.758], [7.773, 0.113, 8.343], [3.723, 1.153, 9.86], [8.379, 9.39, 6.173], [8.388, 5.333, 17.279], [7.14, 9.61, 7.23], [4.124, 10.233, 6.98], [3.674, 7.267, 7.751], [9.046, 3.104, 11.7], [10.28, 2.947, 6.58], [1.442, 7.378, 11.333], [10.071, 8.486, 13.515], [3.909, 9.141, 11.804], [10.411, 3.025, 12.646], [3.574, 6.467, 15.457], [0.056, 8.493, 7.636], [9.87, 8.713, 6.183], [7.659, 2.343, 11.298], [1.348, 1.077, 15.366], [4.015, 9.458, 13.344], [7.173, 6.002, 15.079], [2.005, 4.835, 14.192], [9.313, 0.915, 14.277], [9.252, 5.818, 6.632], [8.962, 2.128, 7.118], [5.049, 7.881, 11.472], [2.813, 5.061, 15.643], [9.746, 4.379, 5.989], [3.961, 7.389, 9.346], [6.796, 8.162, 7.893], [7.65, 5.815, 7.038], [4.055, 0.388, 8.473], [0.745, 3.134, 7.895], [2.42, 8.648, 11.38], [5.202, 6.666, 22.98], [10.332, 4.398, 18.837], [4.821, 10.406, 18.186], [8.623, 5.555, 19.317], [5.201, 2.782, 24.454], [6.786, 8.508, 20.296], [3.451, 4.078, 24.084], [1.569, 0.271, 19.306], [1.702, 2.782, 24.456], [6.953, 9.329, 24.081], [10.452, 0.299, 22.695], [6.952, 2.828, 22.499], [5.134, 6.918, 20.794], [5.204, 8.034, 24.451], [5.201, 10.474, 24.506], [7.336, 3.364, 15.832], [3.45, 2.827, 22.499], [1.511, 5.624, 18.963], [3.452, 9.328, 24.081], [4.531, 9.398, 16.544], [6.949, 4.078, 24.084], [10.492, 3.02, 20.38], [3.29, 1.388, 18.843], [8.815, 4.116, 20.754], [3.452, 0.3, 22.692], [8.714, 0.364, 16.941], [8.7, 6.664, 22.982], [10.455, 8.078, 22.495], [1.604, 9.409, 20.777], [8.764, 1.59, 20.856], [10.452, 9.326, 24.082], [1.682, 1.627, 20.887], [3.453, 5.551, 22.694], [5.312, 1.484, 17.016], [5.283, 1.976, 20.808], [1.701, 6.664, 22.979], [1.748, 5.266, 16.919], [1.824, 4.103, 20.294], [10.366, 6.925, 18.78], [8.702, 8.033, 24.452], [8.701, 10.475, 24.511], [7.135, 2.87, 20.391], [6.714, 4.712, 19.713], [2.903, 9.384, 18.599], [10.453, 2.826, 22.502], [8.71, 0.457, 18.896], [10.35, 8.27, 20.361], [3.443, 2.752, 20.328], [8.618, 9.408, 20.401], [5.203, 1.415, 22.981], [3.453, 8.077, 22.497], [1.701, 5.224, 24.507], [5.201, 5.224, 24.508], [5.243, 5.855, 18.963], [1.702, 1.414, 22.983], [8.703, 2.783, 24.456], [7.58, 2.156, 18.609], [6.816, 9.91, 18.671], [8.698, 5.224, 24.51], [6.95, 5.55, 22.694], [1.608, 6.847, 20.759], [6.955, 8.079, 22.496], [1.701, 8.032, 24.45], [6.954, 0.302, 22.693], [1.703, 10.473, 24.509], [3.298, 8.196, 20.324], [10.451, 4.078, 24.085], [4.937, 9.42, 20.204], [4.194, 4.086, 19.043], [8.734, 6.906, 20.855], [8.704, 1.415, 22.984], [10.449, 5.55, 22.696], [4.023, 1.274, 14.676], [2.118, 8.344, 16.328], [8.612, 5.574, 13.141], [8.569, 8.204, 16.818], [6.947, 7.148, 18.807], [10.49, 9.588, 18.703], [10.167, 3.078, 16.502], [6.802, 0.257, 14.603], [5.75, 5.097, 17.119], [7.176, 1.446, 16.352], [3.588, 3.668, 15.847], [3.348, 6.748, 18.801], [5.482, 7.946, 14.712], [9.955, 7.511, 14.757], [0.05, 1.666, 18.858], [4.788, 3.323, 17.289]]}, "structure_after_r2SCAN": {"cell_angstrom": [10.5, 10.5, 30.0], "elements": "O O O O O O Si O O O O O Si Si O O Si O O Si O O Si Si O O O Si O Si Si O O O O O Si O O O Si O O Si Si Si O Si Si Si Si Si O O Si Si O O O O O Si O O Si O O O O O O O Hf O Hf Hf O Hf Hf Hf O Hf O O O O O O O Hf Hf O Hf Hf O O O O Hf O O O Hf O O O O Hf O O O O O Hf O O O Hf Hf Hf O Hf O O O Hf Hf O O O O O O O O O O Hf Hf O O O Hf O Ba Ba Ba Ba O O Ba O O Mg O O Ba O O Mg", "tags": "1101110100001111010000111111010101100110101000101111100111111001100000012111212122221221212121112122112121121112211121111222212211221222212111221111111111111111", "positions_angstrom": [[0.985, 3.968, 11.83], [4.108, 0.046, 10.994], [5.738, 10.232, 6.602], [6.363, 3.296, 11.757], [3.58, 3.596, 12.41], [4.537, 2.534, 10.149], [6.43, 6.566, 7.83], [2.318, 6.1, 11.885], [1.25, 0.537, 7.715], [0.655, 1.933, 5.595], [3.642, 8.702, 7.04], [6.142, 5.999, 9.352], [7.138, 4.805, 16.238], [4.992, 6.655, 10.354], [10.049, 1.351, 9.385], [7.617, 0.948, 12.068], [0.728, 7.141, 8.231], [2.182, 1.691, 9.826], [9.621, 7.134, 5.685], [8.644, 1.46, 8.569], [10.139, 5.967, 7.989], [3.02, 0.403, 5.922], [4.811, 3.639, 11.318], [0.401, 0.69, 14.039], [8.571, 9.169, 13.088], [0.64, 1.558, 12.66], [0.063, 7.574, 12.173], [2.256, 4.622, 12.605], [0.461, 9.756, 5.489], [7.984, 0.185, 13.499], [0.999, 1.764, 8.752], [4.703, 5.235, 11.048], [2.16, 6.698, 7.579], [0.929, 7.201, 9.813], [9.961, 3.65, 13.963], [4.944, 6.432, 7.116], [1.363, 0.512, 6.099], [7.664, 2.255, 9.635], [0.663, 9.611, 13.698], [7.773, 0.113, 8.343], [3.724, 1.14, 9.869], [8.379, 9.39, 6.173], [8.377, 5.202, 17.233], [7.14, 9.61, 7.23], [4.124, 10.233, 6.98], [3.674, 7.267, 7.751], [9.034, 3.122, 11.647], [10.28, 2.947, 6.58], [1.447, 7.358, 11.327], [10.036, 8.479, 13.453], [3.905, 9.122, 11.808], [10.4, 3.005, 12.586], [3.566, 6.388, 15.412], [0.056, 8.493, 7.636], [9.87, 8.713, 6.183], [7.654, 2.354, 11.266], [1.312, 1.104, 15.258], [3.99, 9.398, 13.349], [7.163, 5.928, 15.056], [1.983, 4.773, 14.167], [9.276, 0.888, 14.214], [9.252, 5.818, 6.632], [8.962, 2.128, 7.118], [5.064, 7.878, 11.456], [2.808, 4.98, 15.614], [9.746, 4.379, 5.989], [3.961, 7.389, 9.346], [6.796, 8.162, 7.893], [7.65, 5.815, 7.038], [4.055, 0.388, 8.473], [0.745, 3.134, 7.895], [2.427, 8.625, 11.354], [5.162, 6.536, 22.934], [10.307, 4.274, 18.81], [4.775, 10.301, 18.154], [8.59, 5.412, 19.289], [5.161, 2.652, 24.407], [6.744, 8.384, 20.26], [3.411, 3.948, 24.037], [1.531, 0.139, 19.272], [1.662, 2.653, 24.409], [6.912, 9.199, 24.034], [10.412, 0.169, 22.648], [6.911, 2.698, 22.452], [5.103, 6.798, 20.747], [5.164, 7.904, 24.405], [5.161, 10.344, 24.459], [7.286, 3.269, 15.767], [3.409, 2.697, 22.452], [1.487, 5.499, 18.936], [3.411, 9.198, 24.034], [4.466, 9.336, 16.488], [6.909, 3.948, 24.037], [10.461, 2.886, 20.337], [3.243, 1.266, 18.794], [8.778, 3.979, 20.711], [3.411, 0.17, 22.645], [8.68, 0.227, 16.884], [8.659, 6.534, 22.935], [10.415, 7.949, 22.448], [1.567, 9.279, 20.741], [8.724, 1.454, 20.8], [10.412, 9.196, 24.036], [1.644, 1.498, 20.839], [3.412, 5.421, 22.648], [5.291, 1.383, 17.002], [5.248, 1.842, 20.75], [1.661, 6.534, 22.932], [1.732, 5.174, 16.871], [1.798, 3.966, 20.24], [10.336, 6.798, 18.73], [8.662, 7.903, 24.406], [8.661, 10.345, 24.464], [7.099, 2.737, 20.344], [6.683, 4.577, 19.664], [2.869, 9.257, 18.561], [10.412, 2.696, 22.455], [8.676, 0.331, 18.844], [10.317, 8.136, 20.32], [3.412, 2.622, 20.282], [8.583, 9.272, 20.331], [5.162, 1.285, 22.934], [3.412, 7.948, 22.45], [1.661, 5.094, 24.46], [5.161, 5.094, 24.461], [5.219, 5.738, 18.931], [1.661, 1.284, 22.936], [8.663, 2.654, 24.41], [7.568, 2.049, 18.552], [6.77, 9.791, 18.629], [8.658, 5.094, 24.463], [6.91, 5.42, 22.647], [1.568, 6.717, 20.706], [6.915, 7.949, 22.449], [1.661, 7.903, 24.404], [6.914, 0.172, 22.647], [1.662, 10.344, 24.462], [3.266, 8.07, 20.287], [10.41, 3.948, 24.039], [4.892, 9.299, 20.167], [4.172, 3.965, 19.012], [8.703, 6.775, 20.806], [8.663, 1.286, 22.938], [10.409, 5.421, 22.649], [3.995, 1.181, 14.702], [2.082, 8.208, 16.32], [8.629, 5.549, 13.161], [8.609, 8.052, 16.853], [6.917, 7.03, 18.766], [10.462, 9.452, 18.651], [10.117, 2.979, 16.482], [6.764, 0.188, 14.517], [5.738, 5.013, 17.081], [7.15, 1.344, 16.316], [3.606, 3.601, 15.801], [3.318, 6.626, 18.758], [5.487, 7.892, 14.711], [9.89, 7.498, 14.688], [0.021, 1.539, 18.804], [4.794, 3.234, 17.256]]}, "run_times": ["melt and quench of 2 cells with the learned potential PET-MAD, 64 runs (160 atoms): 1,938 to 5,224 s each on 4 vCPUs (AMD EPYC, Intel Xeon).", "r²SCAN relaxation, 127 runs (160 atoms): 118 to 1,087 s each on 16 vCPUs (AMD EPYC, Intel Xeon).", "HSE06 single point, 4 runs (160 atoms): 480 to 941 s each on 16 vCPUs (AMD EPYC, Intel Xeon)."]}